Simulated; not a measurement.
{"formula": "Sr2PdZrO6", "space_group": "P2_1/c", "property": "Bader charges", "method": {"name": "r²SCAN, with Bader's analysis of the density", "program": "our DFT code", "known_error": "In our tests on over 100 crystals, our DFT code's and VASP's mean charges of an element differed by 0.01 e in the median, and by about 0.3 e at most, in perchlorates, where our DFT code's match a calculation with all the electrons."}, "notes": ["A Bader charge is not an oxidation state: in a salt it's usually smaller, and in an alloy it also counts how the atoms share the space.", "Our own script averages the atoms' charges, and gives any maximum of the density on a bond between two like atoms of a non-metal or metalloid to those atoms.", "The remaining notes are on the crystal's structure and ground state.", "In our tests on compounds of Rh, Ir, Pd, Pt or Au with oxygen or a halogen, the gap in r²SCAN was typically 30 to 50% narrower than HSE06's, which may itself be too wide."], "structure": {"cell": {"a": 5.691, "b": 5.667, "c": 9.826, "beta": 125.28}, "sites": [["Sr", "4e", 0.2454, 0.0191, 0.7489], ["Pd", "2a", 0, 0, 0], ["Zr", "2d", 0.5, 0, 0.5], ["O", "4e", 0.1907, 0.2287, 0.4712], ["O", "4e", 0.2407, 0.7202, 0.4704], ["O", "4e", 0.3012, 0.0067, 0.2453]], "relaxed_in": "r²SCAN", "starting_structure": "a calculated one from the Alexandria database"}, "values": {"mean_charges_e": {"Sr": 1.63, "Pd": 1.55, "Zr": 2.6, "O": -1.23}, "mean_basin_volumes_Å3": {"Sr": 16.0, "Pd": 10.5, "Zr": 9.7, "O": 12.9}}, "ground_state": {"method": "r²SCAN", "program": "our DFT code", "energy_above_hull_meV_per_atom": 0, "magnetic_order": "none"}, "run_times": {"this_property": ["Our DFT code, r²SCAN single point with Bader charges (20 atoms, 150 k-points): 11 s on 16 vCPUs (AMD EPYC)."]}}